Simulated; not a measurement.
{"formula": "Ni2PdGa2", "space_group": "P4/mbm", "property": "relaxed structure and formation energy", "method": {"name": "r²SCAN", "program": "dft", "known_error": "On alloys and other crystals with few anions or none in our tests, it missed measured formation enthalpies by 0.05 eV per atom and volumes by 1.5% on average. Its competing phases and elements may have used any of our builds. Put on one zero, their energies agreed within 0.13 meV per atom in nine of ten, but about one magnetic run in fifty ended in another state."}, "notes": ["A learned potential took the relaxation's first steps, and DFT finished it. No distortion of lower symmetry was looked for, except any that an order of spins or orbitals brings, so the crystal may be unstable against one.", "The hull is built from a list of measured and predicted phases of these elements, in the same method. Most of those were relaxed by a learned potential and then loosely by DFT, which in a few left the potential's cell as it was.", "In our tests the cohesive energies of 22 transition metals missed by 0.4 eV per atom on average, and a compound carries its elements' errors in proportion.", "The states at the Fermi level are averaged over about 0.1 eV.", "Our list of phases has no other structure of this formula, so none was compared."], "values": {"formation_energy_eV_per_atom": -0.381, "energy_above_hull_meV_per_atom": 83, "cohesive_energy_eV_per_atom": 4.2, "band_gap_eV": 0.0, "states_at_fermi_level_per_eV_per_atom": 0.47, "unenhanced_sommerfeld_coefficient_mJ_per_K2_per_mol_of_atoms": 1.12, "density_g_per_cm3": 9.4, "volume_Å3_per_atom": 12.83, "magnetic_order": "none", "dimensions_of_bonding": 3, "is_polar": false, "nearest_neighbours_Å": {"Ni–Ga": 2.41, "Pd–Ga": 2.59}, "neighbours": {"Ni": "6 Ga (2 at 2.41 and 4 at 2.44 Å), 3 Ni (1 at 2.71 and 2 at 2.72 Å) and 4 Pd at 2.98 Å", "Pd": "4 Ga at 2.59 Å, 2 Pd at 2.72 Å and 8 Ni at 2.98 Å", "Ga": "6 Ni (2 at 2.41 and 4 at 2.44 Å), 2 Pd at 2.59 Å and 2 Ga at 2.72 Å"}, "lowest_mixture_of_other_formulas": [{"formula": "Ni5Ga3", "space_group": "Cmmm", "share_of_atoms": 0.64, "formation_energy_eV_per_atom": -0.359, "structure_is_from": "the Materials Project"}, {"formula": "PdGa", "space_group": "P2_13", "share_of_atoms": 0.24, "formation_energy_eV_per_atom": -0.656, "structure_is_from": "the Materials Project"}, {"formula": "Pd2Ga", "space_group": "Pnma", "share_of_atoms": 0.12, "formation_energy_eV_per_atom": -0.645, "structure_is_from": "the Materials Project"}], "energy_above_that_mixture_meV_per_atom": 83}, "structure": {"cell": {"a": 6.868, "c": 2.72}, "sites": [["Ni", "4g", 0.1394, 0.6394, 0], ["Pd", "2b", 0, 0, 0.5], ["Ga", "4h", 0.3441, 0.8441, 0.5]], "relaxed_in": "r²SCAN", "before_relaxation": {"source": "a calculated one from the Alexandria database", "space_group": "P4/mbm", "cell": {"a": 6.93, "c": 2.774}, "sites": [["Ni", "4g", 0.1407, 0.6407, 0], ["Pd", "2b", 0, 0, 0.5], ["Ga", "4h", 0.3451, 0.8451, 0.5]]}}, "notes_on_the_results": {"notes": ["The formation energy is relative to ferromagnetic fcc Ni, fcc Pd (ferromagnetic in r²SCAN, unlike the real metal; the moments lower that metal by about 10 meV per Pd atom) and α-Ga.", "No lower state came from starting with parallel or opposed spins."]}, "run_times": {"relaxation_and_ground_state": ["The learned potential PET-OMat, first guess at the structure, which DFT may not use (10 atoms): 8 s on 4 vCPUs (AMD EPYC).", "r²SCAN single point, 11 runs: from 12 s (10 atoms, 252 k-points, light settings) to 43 s (10 atoms, 252 k-points, spin-polarised, light settings) on 4 vCPUs (Intel Xeon), summing to 5.0 min.", "r²SCAN single point (20 atoms, 128 k-points, spin-polarised, light settings): 19 s on 16 vCPUs (Intel Xeon).", "r²SCAN relaxation (10 atoms, 288 k-points, 5 steps): 24 s on 4 vCPUs (Intel Xeon).", "r²SCAN single point with band energies (10 atoms, 350 k-points, bands at 188 k-points): 13 s on 16 vCPUs (Intel Xeon).", "Together these used 31 vCPU-minutes."]}}